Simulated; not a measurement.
{"formula": "ScRhAu4", "space_group": "C2/m", "property": "plasma frequency and Fermi velocity", "method": {"name": "r²SCAN", "program": "The DFT code and BoltzTraP2 26.3.1", "known_error": "In our tests on 28 metals, its plasma frequencies missed the measured ones by 13% in the median and were mostly too high, most of all in the magnets Fe and FeSn, at 1.7 and 2.6 times the measured."}, "notes": ["BoltzTraP2 interpolated the bands from 1550 irreducible k-points. The sums over the Fermi surface are at 300 K, without spin–orbit coupling. The plasma frequency is Drude's, unscreened. All electrons are taken to have one mean free path λ, which isn't calculated. Correlations that make electrons heavier are left out."], "structure": {"cell": {"a": 5.072, "b": 8.677, "c": 5.018, "beta": 112.56}, "sites": [["Sc", "2a", 0, 0, 0], ["Rh", "2d", 0, 0.5, 0.5], ["Au", "4g", 0, 0.3365, 0], ["Au", "4h", 0, 0.1665, 0.5]], "relaxed_in": "r²SCAN", "starting_structure": "a calculated one from the Alexandria database"}, "values": {"plasma_frequency_eV": 4.05, "rms_fermi_velocity_1e5_m_per_s": 4.45, "resistivity_times_mean_free_path_1e-16_ohm_m2": 14.9, "lowest_plasma_frequency_eV": 3.88, "highest_plasma_frequency_eV": 4.31, "resistivity_times_mean_free_path_along_best_axis_1e-16_ohm_m2": 12.7, "resistivity_times_mean_free_path_along_worst_axis_1e-16_ohm_m2": 16.9}, "ground_state": {"method": "r²SCAN", "program": "dft", "energy_above_hull_meV_per_atom": 75, "magnetic_order": "none"}, "notes_on_the_results": {"notes": ["The plasma frequency is 4.31 eV at 5° from [10−1], 3.95 at 5° from [101] and 3.88 along b, with a root mean square of 4.05. On their own k-mesh, these sums have 0.54 states per eV and atom at the Fermi level.", "The resistivity times λ is 12.7 × 10⁻¹⁶ Ω m² at 12° from [10−1], 15.9 along b and 16.9 at 12° from [101], with a harmonic mean of 14.9."]}, "run_times": {"this_property": ["r²SCAN single point with band energies, 5 runs (6 atoms, 8×8×8 k-mesh): from 8 s (bands at 205 k-points) to 18 s (bands at 1,550 k-points) on 16 vCPUs (AMD EPYC), summing to 59 s.", "BoltzTraP2, band interpolation and Boltzmann transport, 3 runs (6 atoms, 4 bands): from 7 s (205 irreducible k-points) to 17 s (1,550 irreducible k-points) on 4 vCPUs (Intel Xeon), summing to 31 s.", "Together these used 18 vCPU-minutes."]}}